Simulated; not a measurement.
{"formula": "NaLi3Si6", "space_group": "Pnma", "property": "lattice thermal conductivity", "of": {"temperature_K": 300}, "method": {"name": "the phonons' Boltzmann equation with three-phonon, four-phonon and isotope scattering, and wave-like tunnelling between branches, on forces from r²SCAN", "program": "The DFT code, phono3py 4.13 and FourPhonon 1.3, with our own scripts for the force constants", "known_error": "Our test against measurement left out runs that failed such a check."}, "notes": ["The crystal is taken as perfectly ordered, and any mixing of its elements on one kind of site, as in a solid solution, would usually lower the conductivity, and greatly if their masses differ widely.", "An element's sites are numbered in the order in which the structure lists them.", "Wavevectors q are in the reciprocal axes of the conventional cell."], "caution": "Some of these results are doubtful; see the notes after them.", "values": {"conductivity_W_per_m_K": null}, "structure": {"cell": {"a": 17.921, "b": 3.793, "c": 10.296}, "sites": [["Na", "4c", 0.0762, 0.25, 0.2494], ["Li", "4c", 0.028, 0.25, 0.5915], ["Li", "4c", 0.1873, 0.25, 0.9365], ["Li", "4c", 0.4323, 0.25, 0.5145], ["Si", "4c", 0.0547, 0.25, 0.8334], ["Si", "4c", 0.1959, 0.25, 0.4758], ["Si", "4c", 0.2488, 0.25, 0.2576], ["Si", "4c", 0.2944, 0.25, 0.64], ["Si", "4c", 0.3822, 0.25, 0.0039], ["Si", "4c", 0.3829, 0.25, 0.2416]], "relaxed_in": "r²SCAN", "starting_structure": "a calculated one from the Materials Project"}, "ground_state": {"method": "r²SCAN", "program": "dft", "energy_above_hull_meV_per_atom": 0, "magnetic_order": "none"}, "notes_on_the_results": {"notes": ["The conductivity isn't settled, since the mesh of phonons is too coarse for it.", "The solution itself came to 3.04 W/(m K), as a mean over directions. That and the figures below may be far off, and count as no values. The force constants were fitted to the forces in 36 randomly displaced supercells, without the long-range forces of Born charges, for which the crystal's gap in r²SCAN is too narrow.", "By direction, the solution came to 2.42 W/(m K) along a, 4.10 along b and 2.60 along c.", "The heat capacity is 2.03 MJ/(m³ K). In displacements as large as classical thermal motion's, the cubic forces are 20% of the harmonic ones. The strongest bonds set that figure, which says little of a loosely held atom. Over all the modes, most of which carry little heat, the phonons' widths are on average 2.2% of their frequencies. Four-phonon collisions make 10% of the scattering of those that carry the heat.", "Half of the heat is carried by phonons below 73 cm⁻¹, and nine tenths below 163, in a spectrum that reaches 455. Half is carried by free paths of over 26 nm, in modes that hold 0.64% of the heat capacity. Half is carried by phonons that are faster than 3.8 km/s, and half by those that live longer than 6.9 ps. These medians follow whichever modes still carry the heat, so more scattering can raise them.", "By frequency, 20% of the heat is carried below 50 cm⁻¹, and from there, in steps of 25 cm⁻¹, the shares are 39, 16, 9, 4, 4, 2 and 1%, with 4% above 225. By branch, counted from the lowest at each wavevector, the first 6 carry 19, 20, 18, 5, 11 and 4%, and the other 114 together 24%.", "These are the 8 modes with the largest shares of the heat on this mesh of 99 wavevectors, each with its number of equivalent wavevectors, its frequency, speed and lifetime, and their joint share: branch 3 at q = (0, 1/11, 0), ×2, 62 cm⁻¹, 7.0 km/s, 16 ps, 6.0%; branch 5 at q = (1/3, 1/11, 0), ×4, 75 cm⁻¹, 6.8 km/s, 9.0 ps, 5.4%; branch 2 at q = (1/3, 0, 0), ×2, 29 cm⁻¹, 4.6 km/s, 34 ps, 4.1%; branch 2 at q = (0, 1/11, 1/3), ×4, 59 cm⁻¹, 3.9 km/s, 14 ps, 3.4%; branch 2 at q = (1/3, 1/11, 1/3), ×8, 65 cm⁻¹, 3.7 km/s, 8.8 ps, 3.4%; branch 3 at q = (1/3, 0, 0), ×2, 42 cm⁻¹, 6.4 km/s, 14 ps, 3.3%; branch 3 at q = (0, 0, 1/3), ×2, 73 cm⁻¹, 5.0 km/s, 10 ps, 3.0%; branch 1 at q = (1/3, 1/11, 0), ×4, 44 cm⁻¹, 3.9 km/s, 15 ps, 3.0%. The modes nearest Γ also stand for the longer waves that the mesh misses, so their shares, and those of the lowest frequencies, depend on the mesh.", "It would be 12% higher without four-phonon scattering, 1% higher with one isotope of each element, and the same by relaxation times, which treat every collision as resisting the flow. Tunnelling between modes gives 13% of it, or 0.39 W/(m K), which is left out of the shares of the heat above. Our own correction for the longest sound waves, which phono3py's mesh samples poorly, gives 16% of the conductivity. In grains of 100 nm, whose walls scatter every phonon, it is 2.32 W/(m K), or 76% as much. That includes 0.40 W/(m K) of tunnelling, which was calculated again with the walls' scattering added to the modes' widths. Of the heat in those grains, tunnelling aside, half is carried below 79 cm⁻¹ and nine tenths below 178, and the lowest three branches carry 49%. With tunnelling, the conductivity within such a grain is 1.74 W/(m K) along a, 3.21 along b and 2.01 along c. Tunnelling isn't calculated again for the mean values without four-phonon scattering and with one isotope of each element, but is held at 0.39 W/(m K).", "By the fitted force constants, the lowest optical mode at Γ is 67 cm⁻¹, moving the atoms mostly along b, with 94% of its kinetic energy on Si (21% on Si3 and 21% on Si4); and the lowest mode of the waves that double the cell, at q = (1/2, 0, 0), is 39 cm⁻¹, moving the atoms mostly along b, with 81% of its kinetic energy on Si (14% on Si3 and 14% on Si4) and 10% on Na. Under 40 cm⁻¹ the fit can be off by tens of cm⁻¹, and can hide a weak instability. A mode can be low because its atoms are heavy, so these shares needn't show which atom is held most loosely.", "A separate calculation of its harmonic spectrum, by frozen waves, found no imaginary mode at its own wavevectors.", "The remaining notes are on the crystal's structure and ground state.", "In r²SCAN, a gap as narrow as this crystal's is often half the real one, or less."]}, "run_times": {"this_property": ["Drawing of randomly displaced supercells: 3 s on 4 vCPUs (AMD EPYC).", "r²SCAN single point, 40 runs: from 31 s (120 atoms, 18 k-points) to 2.2 min (200 atoms, 16 k-points) on 16 vCPUs, summing to 42 min.", "phono3py and FourPhonon, phonon Boltzmann transport with three-phonon scattering and randomly sampled four-phonon processes, after a fit of force constants to given forces (40 atoms, 99 three-phonon q-points): 7.9 min on 16 vCPUs (AMD EPYC).", "Together these used 13 vCPU-hours."]}}